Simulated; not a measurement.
{"material": "amorphous SiO₂/largely crystalline HfO₂ with an oxide layer of 50% Al and 50% Na", "family": "dipole layers between amorphous silica and largely crystalline hafnia", "design": {"dopant": "Na", "codopant": "Al", "share": 50}, "added_cations_1e14_per_cm2": {"Al": 3.63, "Na": 3.63}, "method": "Learned potentials made this structure. NEP89 quenched the two films, and PET-MAD relaxed them, and then, with every mass set to 25 u, melted the middle of the stack at 5000 K, held it at 3200 K for 4.5 ps, cooled it to 1400 K in 9 ps and then to 100 K, and relaxed it. r²SCAN at 500 eV (PAW, Γ point, dipole correction) then relaxed it for up to 12 steps, towards 0.12 eV/Å. Atoms tagged 0 stayed where the potentials put them, and those tagged 2 moved as one body. The undoped stacks' and crystalline oxides' values were calculated beforehand in the DFT code, with the same PAW files. A threshold shift is the vacuum step of a blank, which is the same stack with a layer of HfO₂, less this stack's.", "check_against_measurements": "This method missed its check: for six elements, differences between mean shifts were 0.32 V off, where 0.25 was allowed and predicting no change gives 0.44. That supports a large change's direction, and not its size. The other quantities are unchecked. Measured with Al alone, in other stacks: +40 mV for each 10¹⁴/cm² (Suarez-Segovia et al., IEEE Electron Device Letters), and +0.12 V for 0.56 nm of its oxide (Zheng et al., IEEE Transactions on Electron Devices, 2022). No measured shift was compared for Na.", "limits": "There is no silicon channel, gate metal or fixed charge, and the layer was put at the interface by hand. The potentials have no explicit long-range electrostatics. PET-MAD's energies favour large dipoles more than r²SCAN's do, so it probably exaggerates differences between layers. The slab's free faces can set its gap. The melt's height is fixed by an assumed volume for each oxide, which the added thickness mostly repeats.", "note": "This is one small glass. Its step scatters from glass to glass by 0.6 to 1.2 V, depending on the layer, so only the mean of many is a prediction. A state's shares are as the DFT code divides it among the atoms, and another division would give other shares.", "zero_of_the_shifts": "The blank only adds HfO₂ to HfO₂, which should shift nothing, yet its vacuum step lies 0.26 ± 0.05 V from that of the stack with no layer, for an unknown cause. So the zero of these shifts is unsure by about that much, and those from the blank were mostly more negative than the measured ones.", "threshold_shift_of_all_cells_V": {"mean": -0.811, "standard_error": 0.077, "cells": 125, "mean_from_the_stack_with_no_layer": -0.545}, "r2SCAN": {"vacuum_step_hafnia_less_silica_eV": 0.245, "slab_gap_eV": 3.933, "highest_filled_state_shares": {"O": 0.96, "Si": 0.0, "Hf": 0.04, "Na": 0.0, "Al": 0.0}, "lowest_empty_state_shares": {"O": 0.7, "Si": 0.24, "Hf": 0.01, "Na": 0.03, "Al": 0.02}, "threshold_shift_V": -1.871, "largest_force_left_eV_per_angstrom": 0.065, "dopants": {"Al": {"effective_coordination_number": 3.96, "oxygen_bond_angstrom": 1.768, "share_of_its_oxygens_on_Si": 0.36, "share_of_its_oxygens_on_Hf": 0.64}, "Na": {"effective_coordination_number": 4.71, "oxygen_bond_angstrom": 2.403, "share_of_its_oxygens_on_Si": 0.56, "share_of_its_oxygens_on_Hf": 0.56}}, "Si_O_Si_bridges": 44, "oxygens_on_one_Si": 8, "O_O_bonds": 0}, "structure_from_the_learned_potentials": {"cell_angstrom": [10.5, 10.5, 28.0], "elements": "O Si O O O O O O O O O O O Si Si Si O O Si Si O O O O Si Si O Si Si O Si O Si O O O O Si O Si Si O O O Si O O O O O Si O O O O O O O Si O Si O Si O O Si Si Si Si O O O O Hf O O O Hf O O O Hf O O Hf O O Hf Hf O O Hf O O O O Hf O O O O Hf Hf O Hf O Hf Hf O Hf O O O Hf O O Hf O O Hf O O O Hf Hf O Hf O O O O Hf Hf O O Hf O O O O O Hf O O Na O O O Na Na Al O O Na Al Al O O Al O", "tags": "1001100011101111001100100000111001101100011111010110100111100001110011001211212221112211222111111221212222212112122211212211211122122112211122211111111111111111", "positions_angstrom": [[7.416, 9.67, 11.652], [8.002, 7.991, 5.954], [7.133, 3.147, 7.325], [8.04, 6.435, 9.316], [1.658, 6.482, 11.232], [8.863, 3.274, 5.417], [6.727, 7.056, 5.567], [1.797, 2.548, 8.404], [8.952, 7.856, 12.708], [5.052, 5.244, 12.743], [3.306, 7.822, 9.785], [3.029, 1.208, 6.49], [10.054, 10.068, 12.025], [5.678, 1.216, 13.688], [9.728, 3.457, 11.605], [4.918, 6.798, 13.321], [7.755, 9.486, 5.292], [6.931, 1.698, 5.068], [4.944, 4.77, 11.196], [5.88, 9.285, 11.931], [6.109, 5.636, 7.7], [7.339, 0.576, 7.429], [10.448, 3.554, 10.137], [2.779, 5.827, 8.306], [5.842, 5.8, 6.113], [6.678, 1.872, 8.196], [9.803, 2.257, 7.873], [6.895, 0.259, 5.87], [4.51, 8.801, 9.324], [3.435, 7.36, 12.985], [1.972, 6.59, 12.899], [10.271, 7.116, 8.085], [10.006, 3.238, 6.554], [2.008, 0.554, 12.219], [5.383, 3.247, 11.042], [5.298, 10.439, 5.872], [6.04, 5.632, 10.401], [6.817, 2.504, 11.148], [10.113, 4.796, 7.0], [2.876, 5.554, 6.706], [8.895, 7.682, 8.744], [7.081, 1.771, 9.741], [8.089, 3.466, 11.362], [4.951, 9.65, 10.649], [8.922, 9.017, 11.601], [10.327, 2.111, 12.294], [8.03, 8.326, 7.539], [3.537, 5.056, 10.538], [1.516, 6.285, 6.121], [5.842, 6.761, 17.471], [0.535, 0.784, 11.645], [4.183, 9.732, 8.038], [6.65, 1.601, 12.453], [0.881, 2.665, 5.905], [4.234, 6.1, 5.982], [9.182, 8.601, 10.038], [5.884, 7.721, 12.358], [5.186, 10.137, 13.195], [2.709, 6.314, 9.916], [3.01, 3.944, 6.513], [10.464, 6.344, 6.661], [6.355, 4.455, 5.298], [4.367, 0.51, 7.076], [9.85, 4.678, 12.621], [0.467, 0.988, 10.021], [6.445, 6.395, 9.054], [2.219, 2.569, 6.824], [7.271, 3.165, 5.712], [0.364, 2.331, 9.124], [5.782, 7.856, 8.996], [9.401, 7.14, 5.655], [5.075, 1.674, 7.978], [5.773, 2.712, 17.539], [9.189, 10.101, 22.504], [10.315, 5.531, 15.188], [0.529, 2.215, 19.32], [5.689, 8.637, 21.11], [9.299, 1.278, 18.728], [2.189, 0.86, 20.924], [2.19, 3.386, 21.112], [7.44, 0.894, 22.88], [5.623, 8.38, 18.688], [3.599, 4.806, 18.348], [6.128, 10.019, 17.712], [7.438, 7.519, 21.4], [3.937, 6.145, 22.871], [3.92, 7.366, 19.329], [9.395, 7.33, 14.644], [2.19, 10.102, 22.505], [3.94, 8.953, 22.932], [9.187, 0.855, 20.921], [1.806, 8.422, 15.798], [9.081, 3.23, 17.783], [2.606, 9.921, 14.806], [1.01, 7.544, 13.843], [9.146, 6.293, 17.684], [7.604, 2.632, 16.378], [3.939, 0.895, 22.875], [2.189, 8.636, 21.113], [0.441, 7.419, 19.266], [5.69, 6.112, 20.919], [5.492, 1.107, 18.792], [3.939, 2.27, 21.405], [9.189, 3.38, 21.115], [5.689, 4.854, 22.501], [7.436, 3.705, 22.93], [3.938, 7.521, 21.402], [2.132, 10.396, 18.873], [7.438, 8.953, 22.927], [2.204, 3.201, 18.247], [4.105, 10.021, 19.139], [0.44, 3.702, 22.93], [8.615, 0.92, 16.878], [5.69, 10.104, 22.504], [9.191, 8.632, 21.112], [0.436, 6.143, 22.88], [9.415, 8.198, 18.17], [10.383, 10.02, 18.68], [9.192, 6.104, 20.919], [2.247, 6.48, 18.588], [2.183, 6.109, 20.921], [3.94, 3.704, 22.93], [2.16, 6.481, 16.439], [9.295, 4.87, 18.944], [0.439, 7.515, 21.406], [6.708, 4.665, 16.343], [5.722, 4.758, 18.154], [0.958, 4.806, 18.717], [0.44, 8.952, 22.932], [7.438, 6.146, 22.872], [7.592, 8.125, 19.22], [2.189, 4.853, 22.503], [7.438, 2.268, 21.406], [7.41, 1.681, 19.358], [3.802, 2.225, 19.303], [0.44, 2.267, 21.404], [5.689, 3.387, 21.11], [8.839, 3.03, 14.889], [7.877, 7.863, 15.852], [2.08, 1.229, 17.496], [5.692, 0.861, 20.923], [9.189, 4.852, 22.504], [0.437, 0.892, 22.876], [7.317, 4.707, 19.246], [0.336, 1.89, 15.813], [4.158, 1.783, 13.724], [6.448, 1.384, 15.051], [5.319, 6.786, 14.836], [7.89, 5.982, 11.911], [7.249, 9.949, 15.858], [9.167, 4.566, 14.264], [7.952, 5.847, 14.31], [1.94, 3.649, 16.242], [3.979, 3.843, 14.686], [3.164, 0.327, 13.478], [1.51, 5.146, 15.456], [2.181, 5.224, 13.779], [10.351, 8.49, 16.156], [6.77, 6.414, 15.818], [2.217, 8.698, 17.713]]}, "structure_after_r2SCAN": {"cell_angstrom": [10.5, 10.5, 28.0], "elements": "O Si O O O O O O O O O O O Si Si Si O O Si Si O O O O Si Si O Si Si O Si O Si O O O O Si O Si Si O O O Si O O O O O Si O O O O O O O Si O Si O Si O O Si Si Si Si O O O O Hf O O O Hf O O O Hf O O Hf O O Hf Hf O O Hf O O O O Hf O O O O Hf Hf O Hf O Hf Hf O Hf O O O Hf O O Hf O O Hf O O O Hf Hf O Hf O O O O Hf Hf O O Hf O O O O O Hf O O Na O O O Na Na Al O O Na Al Al O O Al O", "tags": "1001100011101111001100100000111001101100011111010110100111100001110011001211212221112211222111111221212222212112122211212211211122122112211122211111111111111111", "positions_angstrom": [[7.394, 9.699, 11.524], [8.002, 7.991, 5.954], [7.133, 3.147, 7.325], [8.028, 6.456, 9.333], [1.555, 6.504, 11.073], [8.863, 3.274, 5.417], [6.727, 7.056, 5.567], [1.797, 2.548, 8.404], [8.922, 7.875, 12.567], [5.068, 5.233, 12.69], [3.318, 7.813, 9.748], [3.029, 1.208, 6.49], [9.986, 10.144, 12.008], [5.657, 1.227, 13.575], [9.713, 3.524, 11.524], [4.886, 6.813, 13.181], [7.755, 9.486, 5.292], [6.931, 1.698, 5.068], [4.91, 4.748, 11.156], [5.876, 9.3, 11.848], [6.109, 5.636, 7.7], [7.339, 0.576, 7.429], [10.454, 3.599, 10.07], [2.779, 5.827, 8.306], [5.842, 5.8, 6.113], [6.678, 1.872, 8.196], [9.803, 2.257, 7.873], [6.895, 0.259, 5.87], [4.508, 8.804, 9.312], [3.403, 7.316, 12.768], [1.923, 6.574, 12.72], [10.271, 7.116, 8.085], [10.006, 3.238, 6.554], [1.967, 0.603, 12.129], [5.367, 3.236, 10.953], [5.298, 10.439, 5.872], [5.987, 5.618, 10.342], [6.818, 2.531, 11.098], [10.113, 4.796, 7.0], [2.876, 5.554, 6.706], [8.895, 7.682, 8.744], [7.106, 1.757, 9.718], [8.075, 3.516, 11.267], [4.918, 9.701, 10.599], [8.903, 9.07, 11.52], [10.311, 2.187, 12.232], [8.03, 8.326, 7.539], [3.485, 5.06, 10.546], [1.516, 6.285, 6.121], [5.847, 6.75, 17.227], [0.485, 0.835, 11.606], [4.183, 9.732, 8.038], [6.675, 1.616, 12.384], [0.881, 2.665, 5.905], [4.234, 6.1, 5.982], [9.215, 8.667, 9.966], [5.854, 7.723, 12.199], [5.215, 10.141, 13.116], [2.69, 6.319, 9.884], [3.01, 3.944, 6.513], [10.464, 6.344, 6.661], [6.355, 4.455, 5.298], [4.367, 0.51, 7.076], [9.824, 4.781, 12.478], [0.41, 1.0, 9.982], [6.434, 6.415, 9.046], [2.219, 2.569, 6.824], [7.271, 3.165, 5.712], [0.359, 2.348, 9.11], [5.797, 7.883, 8.978], [9.401, 7.14, 5.655], [5.075, 1.674, 7.978], [5.723, 2.756, 17.269], [9.184, 10.057, 22.142], [10.283, 5.501, 15.002], [0.571, 2.133, 18.962], [5.684, 8.594, 20.749], [9.315, 1.242, 18.382], [2.184, 0.817, 20.562], [2.185, 3.342, 20.751], [7.435, 0.851, 22.518], [5.6, 8.404, 18.376], [3.577, 4.761, 18.034], [6.106, 10.02, 17.362], [7.434, 7.475, 21.039], [3.933, 6.101, 22.51], [3.926, 7.327, 18.985], [9.398, 7.332, 14.48], [2.185, 10.059, 22.144], [3.936, 8.909, 22.57], [9.182, 0.811, 20.559], [1.822, 8.391, 15.568], [9.127, 3.213, 17.481], [2.686, 9.857, 14.603], [0.975, 7.535, 13.643], [9.108, 6.277, 17.348], [7.579, 2.664, 16.179], [3.935, 0.851, 22.514], [2.185, 8.592, 20.752], [0.409, 7.348, 18.92], [5.685, 6.068, 20.557], [5.476, 1.088, 18.443], [3.934, 2.226, 21.043], [9.184, 3.337, 20.754], [5.685, 4.81, 22.139], [7.431, 3.661, 22.569], [3.933, 7.478, 21.041], [2.119, 10.401, 18.548], [7.433, 8.909, 22.566], [2.196, 3.149, 17.913], [4.095, 10.0, 18.808], [0.436, 3.658, 22.569], [8.661, 0.914, 16.535], [5.685, 10.06, 22.142], [9.186, 8.588, 20.751], [0.432, 6.099, 22.519], [9.384, 8.185, 17.863], [10.39, 9.98, 18.357], [9.188, 6.061, 20.558], [2.247, 6.432, 18.293], [2.179, 6.066, 20.56], [3.935, 3.66, 22.568], [2.163, 6.44, 16.143], [9.311, 4.88, 18.625], [0.434, 7.472, 21.044], [6.688, 4.683, 16.095], [5.711, 4.781, 17.926], [0.948, 4.752, 18.367], [0.435, 8.908, 22.57], [7.434, 6.102, 22.51], [7.568, 8.122, 18.893], [2.184, 4.81, 22.142], [7.433, 2.224, 21.044], [7.409, 1.652, 18.97], [3.761, 2.162, 18.954], [0.435, 2.223, 21.043], [5.684, 3.343, 20.748], [8.693, 3.043, 14.594], [7.882, 7.903, 15.677], [2.089, 1.176, 17.113], [5.687, 0.817, 20.562], [9.185, 4.809, 22.142], [0.432, 0.849, 22.514], [7.344, 4.647, 18.953], [0.266, 1.874, 15.482], [4.148, 1.812, 13.532], [6.379, 1.404, 14.947], [5.292, 6.898, 14.686], [7.839, 6.024, 11.805], [7.28, 9.97, 15.546], [9.083, 4.599, 14.099], [7.905, 5.9, 14.132], [1.929, 3.595, 15.916], [4.019, 3.804, 14.689], [3.159, 0.363, 13.339], [1.478, 5.106, 15.2], [2.135, 5.186, 13.533], [10.366, 8.498, 15.912], [6.766, 6.449, 15.623], [2.215, 8.653, 17.457]]}, "run_times": ["melt and quench of 2 cells with the learned potential PET-MAD, 64 runs (160 atoms): 2,497 to 6,176 s each on 4 vCPUs (AMD EPYC, Intel Xeon).", "r²SCAN relaxation, 125 runs (160 atoms): 102 to 936 s each on 16 vCPUs (AMD EPYC, Intel Xeon).", "HSE06 single point, 4 runs (160 atoms): 386 to 855 s each on 16 vCPUs (AMD EPYC, Intel Xeon)."]}